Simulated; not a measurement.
{"formula": "Al4SbAs3", "space_group": "P-43m", "property": "point defect", "of": {"defect": "O on Sb's site"}, "method": {"name": "r²SCAN+rVV10 supercell at one k-point, searched from several starting structures in PBEsol, corrected for its size, and set against HSE06's band edges", "program": "VASP 6.6.1, with our DFT code for the band edges and the permittivity, and pydefect 0.10.1 for the correction", "known_error": "Twenty donors' levels were 0.15 eV from measured ones on average, but the seven deeper than 0.1 eV were 0.4 off and the worst 1.4; formation energies were 0.5 eV off for Schottky and Frenkel pairs, nearly all in halides, and a like calculation of neutral oxygen vacancies was 0.8 eV off."}, "notes": ["Charges from +1 to −1 were calculated, in a supercell of 48 atoms whose images lie 10.0 Å apart. There, at one mean-value k-point, away from Γ, VASP relaxed nine defect structures with PBEsol, and then, with r²SCAN+rVV10, the best at each charge that the defect held. A relaxation stops, often at its first step in the second functional, once it is predicted to gain under 4 meV more in the first or 8 meV in the second, and that gain is counted. One that runs out of steps may have up to 50 meV left. The size correction (after Kumagai and Oba) uses a static permittivity of 10.7.", "O₂ is taken as no richer than at 1000 K and 1 bar, and all else is at 0 K.", "The remaining notes are on the crystal's structure and ground state.", "Without spin–orbit coupling, a narrow gap in r²SCAN+rVV10 of a compound of Sb, Te, Hg or Tl can be too wide as well as too narrow.", "With spin–orbit coupling a gap in r²SCAN+rVV10 is usually too narrow, so it needn't be nearer the real one than the gap without."], "caution": "Some of these results are doubtful; see the notes after them.", "structure": {"cell": {"a": 5.79}, "sites": [["Al", "4e", 0.2591, 0.2591, 0.2591], ["Sb", "1a", 0, 0, 0], ["As", "3c", 0, 0.5, 0.5]], "relaxed_in": "r²SCAN+rVV10", "starting_structure": "an ordered model of a disordered alloy, made by putting other elements into a structure from the Materials Project or the Crystallography Open Database and relaxing it with the learned potential PET-OMat"}, "values": {"host_band_gap_eV": 1.36, "stable_charges": [1, 0, -1], "transition_levels": [{"charges": "+1/0", "above_valence_band_eV": 1.15, "below_conduction_band_eV": 0.21}, {"charges": "0/-1", "above_valence_band_eV": 1.2, "below_conduction_band_eV": 0.16}], "formation_energy_with_fermi_level_at_valence_band_top_eV": {"+1": 1.82, "0": 2.97, "-1": 4.16}, "formation_energy_with_fermi_level_in_mid_gap_eV": 2.5, "growth_for_these_energies": {"favours_the_defect": "most", "chemical_potentials_from_elements_at_0_K_eV": {"O": -5.62, "Sb": -0.47}, "in_equilibrium_with": ["the phases into which the crystal would decompose, in its place", "elemental Al", "solid AlAs from the Materials Project", "solid Al₂O₃ from the Materials Project"]}, "unpaired_electrons": {"+1": 0, "0": 1, "-1": 0}, "capture_of_a_carrier": {"charge_before": 0, "captures": "hole", "zero_phonon_line_eV": 1.15, "relaxation_energy_eV": 0.44, "mean_phonon_energy_meV": 32, "huang_rhys_factor": 13.7, "classical_barrier_to_nonradiative_capture_eV": 0.29, "emission_peak_if_radiative_eV": 0.71, "emission_width_at_300_K_eV": 0.38}}, "ground_state": {"method": "r²SCAN+rVV10", "program": "our DFT code", "energy_above_hull_meV_per_atom": 30, "magnetic_order": "none"}, "repeats": [{"of": "the study of a defect", "report": ["With r²SCAN+rVV10, our DFT code recomputed the charge states that are stable or nearly so, on VASP's structures, with its own PAW files and elemental energies. The conditions of growth, the permittivity and HSE06's shift of the band edges weren't recomputed. Our DFT code's orbitals weren't examined, so VASP's runs decide which states count, and which of them move with a band edge. VASP's values are in brackets. Counting from the valence-band top, it has (+1/0) at 1.15 eV (1.15 eV); (0/−1) at 1.21 eV (1.20 eV). The defect's formation energy in mid-gap is 2.65 eV (2.50 eV), and its emission peaks at 0.70 eV (0.71 eV). The band is 0.38 eV wide (0.38 eV) at 300 K, but that keeps the phonons' energy from VASP's forces. The light is that of the transition that was picked from VASP's levels, and its relaxation is 0.45 eV (0.44 eV)."], "run_times": {"this_calculation": ["Our DFT code, r²SCAN+rVV10 single point, 5 runs (48 atoms, 1 k-point): from 17 s to 34 s (spin-polarised) on 4 vCPUs (AMD EPYC), summing to 1.8 min.", "pydefect, finite-size charge corrections, 3 runs: 2 s each on 4 vCPUs (Intel Xeon), summing to 6 s.", "Our DFT code, r²SCAN+rVV10 single point with band energies, 2 runs (8 atoms, 5×5×5 k-mesh): 7 s (bands at 4 k-points) and 10 s (bands at 26 k-points) on 4 vCPUs (AMD EPYC).", "Together these used 8.8 vCPU-minutes."]}}], "notes_on_the_results": {"notes": ["Aligned by the mean electrostatic potential, HSE06's valence-band top lies 0.23 eV below r²SCAN+rVV10's, and its conduction-band bottom 0.08 eV above r²SCAN+rVV10's, whose gap is 1.05 eV with the supercell's settings. These values leave out spin–orbit coupling, which narrows the ground state's gap by 0.14 eV. Unless it is said below, a deep level stays put while those edges move, so its depth changes by that edge's shift.", "At a charge of +1, it has 3 Al at 1.93 Å, where Sb had 4 Al at 2.60 Å, and lies 0.6 Å off the site. At a charge of 0, with one unpaired electron and 41% of the atoms' spin on one Al, it has 3 Al at 1.92 Å, where Sb had 4 Al at 2.60 Å, and lies 0.7 Å off the site. At a charge of −1, it has 3 Al at 1.85 to 1.99 Å, where Sb had 4 Al at 2.60 Å, and lies 0.9 Å off the site, and one Al atom has moved 1.1 Å towards the defect's site.", "These energies put the crystal 30 meV per atom above its competing phases of other formulas, so it is taken as level with them, which narrows the chemical potentials' range or fixes them.", "At a charge of 0 the defect can capture a hole from the valence-band top, which frees 1.15 eV. The atoms then move, by 2.6 amu^½ Å in mass-weighted distance, and give 0.44 eV to phonons, so the emission peaks at 0.71 eV. Of that relaxation, 0.03 eV is the correction for the cell's size, mostly for the ions' polarisation beyond it. The motion and its forces are only those within the cell. By the forces that set off that motion, the phonons' mean energy is 32 meV, and so the Huang–Rhys factor is 14. That makes the band 0.28 eV wide at half its height in the cold, and 0.38 eV at 300 K. The two states' parabolas cross 0.29 eV up, which is the classical barrier to capture without light. Any error in HSE06's gap passes into these energies. Stiff modes rule the phonons' mean energy, so the Huang–Rhys factor is a lower bound. In our tests in GaN, this method's emission peaks were 0.15 to 0.9 eV too low.", "The charge 0 is stable by only 0.02 eV, which is within this method's error, so it may not be stable at all. Only the nearest neighbours are listed, so longer bonds may be left out."]}, "run_times": {"this_property": ["Our DFT code, r²SCAN single point, 2 runs (8 atoms): 7 s (54 k-points) and 8 s (256 k-points) on 4 vCPUs (AMD EPYC).", "Our DFT code, r²SCAN single point with band energies, 3 runs (8 atoms): from 5 s (54 k-points, bands at 2 k-points) to 8 s (54 k-points, bands at 19 k-points) on 4 vCPUs (AMD EPYC), summing to 19 s.", "Our DFT code, HSE06 single point with band energies (8 atoms, 5×5×5 k-mesh, bands at 1 k-point): 29 s on 16 vCPUs (AMD EPYC).", "Our DFT code, r²SCAN DFPT Γ-point phonons, permittivity and Born charges with their ground state (8 atoms, 108 k-points, 500-point k-mesh for the density and further k-points of its own for the field's response): 20 s on 16 vCPUs (AMD EPYC).", "pydefect, finite-size charge corrections, 10 runs: 2 s each on 4 vCPUs (Intel Xeon), summing to 20 s.", "Its runs, timed or not, include those on the perfect crystal, and any on an element, but not those behind its hull of competing phases."]}}